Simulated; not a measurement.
{"formula": "TiO2", "space_group": "I4_1/amd", "property": "point defect", "of": {"defect": "La on Ti's site"}, "method": {"name": "HSE06 supercell at one k-point, with the atoms relaxed from where r²SCAN left them after a search in PBEsol, and corrected for its size, with r²SCAN's changes of energy in a larger supercell of 144 atoms", "program": "VASP 6.6.1, with our DFT code for the band gap and the permittivities, and pydefect 0.10.1 for the correction", "known_error": "Only two deep acceptors' levels were checked, which were 0.06 and 0.13 eV deeper than measured; those tests had no larger supercell and no relaxation in the hybrid. This method failed a later check on impurities of many sorts, though it would have passed without the cases in Ge. It missed 11 of 52 measured levels, and we allowed at most a fifth. With each missed one put at a band edge, it was off by 17% of the gap on average, and a guess of mid-gap by 24%. That leaves out 54 more, which it hadn't settled or hadn't been run for. Of the 33 in hosts other than Ge it missed 2, and was off by 9%, against that guess's 24%."}, "notes": ["Charges from +3 to −1 were calculated, in a supercell of 72 atoms whose images lie 9.6 Å apart. There, at one mean-value k-point, away from Γ, VASP relaxed 21 defect structures with PBEsol, and then, with r²SCAN, the best at each charge that the defect held. A relaxation stops, often at its first step in the second functional, once it is predicted to gain under 4 meV more in the first or 8 meV in the second, and that gain is counted. One that runs out of steps may have up to 50 meV left. The size correction (after Kumagai and Oba) uses a static permittivity of 27 to 57 by axis.", "Each charge's spin was chosen at a k-point that splits degenerate levels, and in PBEsol unless another came close there, so a higher one may be the true one. Only the nearest neighbours are listed, so longer bonds may be left out.", "In such a compound of Ti, HSE06's gap may be too wide as well as too narrow, and the levels' depths err with it.", "The remaining notes are on the crystal's structure and ground state.", "The gap in r²SCAN is typically 20 to 30% too narrow, by our tests."], "caution": "Some of these results are doubtful; see the notes after them.", "structure": {"origin_choice": 2, "cell": {"a": 3.778, "c": 9.583}, "sites": [["Ti", "4a", 0, 0.75, 0.125], ["O", "8e", 0, 0.25, 0.0823]], "relaxed_in": "r²SCAN", "starting_structure": "a measured one from the Crystallography Open Database"}, "values": {"host_band_gap_eV": 3.67, "stable_charges": null, "transition_levels": [{"charges": "+3/-1", "above_valence_band_eV": null, "below_conduction_band_eV": null}]}, "ground_state": {"method": "r²SCAN", "program": "our DFT code", "energy_above_hull_meV_per_atom": 0, "magnetic_order": "none"}, "notes_on_the_results": {"notes": ["VASP then relaxed the perfect cell and five of the defect's structures in HSE06, on the same lattice. The perfect cell's atoms moved by up to 0.01 Å, which gained 0.03 eV, and the defect's structures were given the same moves beforehand. The valence-band top is the perfect cell's highest level, moved by r²SCAN's step from its k-point to the true top. The gap of 3.67 eV is HSE06's by our DFT code on r²SCAN's structure, plus the 0.03 eV by which relaxing widened it at the cell's k-point.", "The study in r²SCAN has these doubts. The closed shell at a charge of +1 came out unstable beside a stable open one, from whose structure it wasn't started. So a lower form or spin of it may have been missed, and its energy and levels aren't settled. The hybrid started only from its structures, so a level beside a charge of +1 isn't settled here either.", "With r²SCAN, VASP also relaxed the states that are stable or nearly so in a larger supercell, of 144 atoms whose images lie 12.2 Å apart, and corrected them likewise. That changed their energies by −0.47 eV at +3, +0.10 eV at +2, +0.06 eV at +1, +0.08 eV at 0 and +0.01 eV at −1. HSE06 wasn't run in that cell, and its energies at those charges are given the same changes. A still larger cell might move a level by up to as much again, either way.", "As the Fermi level rises through the gap, the defect's charge seems to go from +3 to −1. (+3/−1) isn't settled, and came out 1.16 eV above the valence-band top and 2.51 eV below the conduction-band bottom. It takes more than one electron at once (negative U), and there the charge +2 lies 0.69 eV higher, +1 lies 0.85 eV higher and 0 lies 0.01 eV higher.", "Counting from the valence-band top, the study from r²SCAN's energies, in HSE06's gap of 3.64 eV on r²SCAN's structure, has (+3/0) at 0.91 eV; (0/−1) at 1.07 eV. Not all of that study's levels are settled.", "At a charge of −1, it has 6 O at 2.20 to 2.36 Å, where Ti had 6 O at 1.93 to 1.98 Å. At a charge of +3, with two unpaired electrons and 77% of the atoms' spin on three O, it has 6 O at 2.25 to 2.48 Å, where Ti had 6 O at 1.93 to 1.98 Å, and lies 0.7 Å off the site, and one O atom has moved 1.4 Å off its site, and two O have formed a bond of 1.31 Å.", "The defect's own relaxation in HSE06 gained 0.92 eV at +3, 0.55 eV at +2, 0.08 eV at +1, 0.05 eV at 0 and 0.03 eV at −1.", "The following capture's numbers are only for information, and aren't settled, since one of its two states isn't counted as stable. At a charge of 0 the defect can capture an electron from the conduction-band bottom, which frees 2.52 eV. The atoms then move, by 3.7 amu^½ Å in mass-weighted distance, and give 1.61 eV to phonons, so the emission peaks at 0.92 eV. Of that relaxation, 0.30 eV is the correction for the cell's size, mostly for the ions' polarisation beyond it. The motion and its forces are only those within the cell. By the forces that set off that motion, the phonons' mean energy is 53 meV, and so the Huang–Rhys factor is 30. That makes the band 0.69 eV wide at half its height in the cold, and 0.78 eV at 300 K. The two states' parabolas cross 0.13 eV up, which is the classical barrier to capture without light. Any error in HSE06's gap passes into these energies. This capture is at the level (0/−1), 1.15 eV above the valence-band top and 2.52 eV below the conduction-band bottom. That isn't among the levels above, since the state at a charge of 0 misses being stable by 0.01 eV where it comes nearest. In that state, with one unpaired electron and 78% of the atoms' spin on one O, it has 6 O at 2.21 to 2.44 Å, where Ti had 6 O at 1.93 to 1.98 Å.", "At a charge of +2 at least one starting structure didn't settle, or rearranged the whole cell, and is left out. Where La has a partly filled d or f shell, its levels are less sure, since its starting structures and spins come from semilocal functionals, and a hybrid too can misplace such a shell.", "This defect has no settled list of stable charges in r²SCAN, HSE06 or DD-RSH-CAM, so the functionals aren't compared on those, or on whether it has donor or acceptor levels. The one level that can be compared is (0/−1): r²SCAN and DD-RSH-CAM put it 29% and 43% of the way up their gaps, and differ by 14% of the gap. Levels that aren't settled in r²SCAN, HSE06 or DD-RSH-CAM are left out of this comparison, and the functionals may differ more on those. These results aren't independent: each hybrid starts from r²SCAN's structures and spins and tries no other charge, and r²SCAN takes HSE06's band edges."]}, "run_times": {"this_property": ["Our DFT code, r²SCAN single point (6 atoms, 147 k-points): 3 s on 4 vCPUs (AMD EPYC).", "Our DFT code, HSE06 single point with band energies (6 atoms, 147 k-points, bands at 5 k-points): 23 s on 16 vCPUs (AMD EPYC).", "Our DFT code, r²SCAN single point with band energies (6 atoms, 243 k-points, bands at 4 k-points): 7 s on 4 vCPUs (AMD EPYC).", "Our DFT code, r²SCAN DFPT Γ-point phonons, permittivity and Born charges with their ground state (6 atoms, 200 k-points, further k-points of its own for the field's response): 23 s on 4 vCPUs (Intel Xeon).", "pydefect, finite-size charge corrections, 33 runs: 1 to 4 s each on 4 vCPUs, summing to 86 s.", "Its runs, timed or not, include those on the perfect crystal, and the semilocal search for the defect's structures."]}}